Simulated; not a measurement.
{"film": "amorphous In–Ga–Zn oxide (In:Ga:Zn = 5:1:6)", "defect": "one added H", "method": "Plane-wave PAW DFT in VASP 6.6.1, with the potentials In_d, Ga_d_GW, Zn, O and H, at 450 eV, in a periodic amorphous cell of about 72 metal atoms, made self-consistent at the one k-point (¼, ¼, ¼). Each run begins with a rough one in PBEsol, which in a charged cell gives a BRMIX warning, as it starts from neutral atoms. Every run is a single point at a structure that r²SCAN relaxed in our DFT code, in a cell that a learned potential had quenched. A defect's structure is a minimum from a search about one site. It needn't be the lowest there, nor its charge the stable one. The cell has one defect for about 100 O, and a uniform background cancels any charge. Its O are matched to the perfect film's by the least movement, which also names any vacant site, and a distance from the defect is from the nearest of that site and its H. r²SCAN and LAK are meta-GGAs, and HSE06 is a screened hybrid. A quadrupole coupling, as NMR sees it, is C_Q = eQV_zz/h, where V_zz is the largest principal value in size of the electric field gradient at the nucleus, with the atoms at rest and no spin. η is that tensor's asymmetry, from 0 to 1, and near 1 the sign of C_Q means little. Q is 2.85783 for ²H, −25.58 for ¹⁷O, 772 for ¹¹⁵In, 107 for ⁷¹Ga and 122 for ⁶⁷Zn, in mb (Pyykkö, Mol. Phys. 116, 1328, 2018), the last good to 8%. The cores are frozen, so their polarisation is left out. The atoms described are any H, any hydroxyl's O, the nearest metal to any H on metal and, where electrons are trapped, the nearby metal or pair of metals whose spheres gain most s electrons in r²SCAN. Beside an H, those must also match the metals that hold the electrons in our DFT code. If that leaves no O or no metal, the most changed one is added, which is that within 4 Å whose 1s level the defect moves most, up or down. In, Ga and Zn count as bonded to O within 2.65, 2.35 and 2.5 Å, and to H within 2.45, 2.2 and 2.25, and H to O within 1.3.", "film's_making": "The film is modelled by 7 cubic, periodic and stoichiometric cells of 162 atoms, with no surface and no hydrogen of their own. A learned potential cooled each from a melt, at 10 K/ps from 1,900 to 700 K, at no pressure. 1 more of this film's cells was dropped for beginning to crystallise. r²SCAN relaxed the cells to zero pressure, though a cube keeps a shear stress of about 1 GPa, and aged them: it put a vacancy (neutral, and +2) or a proton at each O, or a hydride beside each metal atom, relaxed, undid that and relaxed again, and kept any form that was over 0.04 eV lower with no O–O or metal–metal bond. A wider search can still find lower ones. A sputtered or ALD film isn't made so, and its structure may differ.", "known_errors": "Against PySCF's r²SCAN with all electrons in 11 small molecules, the gradients at In, Ga and Zn were on average 10 to 12% too small with the usual potentials, and 2 to 4% with semicore ones, which free the next s and p shells. With either they were about 4% too small at O, and 3% too large at H. In four cells of amorphous InGaZnO₄, semicore potentials raised In's by 10%, Ga's by 9% and Zn's by 4%. No value here is corrected for that. In five defects' cells with the usual potentials, a cutoff of 600 eV or four k-points moved an element's in r²SCAN by under 1% on average. No larger cell was tried, and no second code has repeated a film.", "lab_check": "Against seven measured couplings of Zn, Ga and O in crystalline oxides and hydroxides, r²SCAN's median miss was 20%, which misses our bar of 15%, LAK's 20% and HSE06's 18%. r²SCAN's were 20 to 26% too small at three Ga, 43% at the one Zn, and up to 17% too large at three O. With semicore potentials, which we tried afterwards, its median miss was 18%. We found none at In or H, or in a film.", "series": "Quadrupole couplings: added H atoms in amorphous In–Ga–Zn oxide (In:Ga:Zn = 5:1:6)", "cell": {"name": "cell 1, site 149", "atoms_with_no_defect": "In30 Ga6 Zn36 O90", "side_Å": 12.66, "film's_density_g/cm³": 6.14}, "charge": "+1", "hydrogen_is": "a hydroxyl", "atoms_within_4_Å_of_the_defect_or_described_below,_by_their_numbers_in_this_cell,_xyz_in_Å": "H 162: 0.00 0.00 0.00; O 148: -0.79 0.58 0.15; O 83: 1.24 -1.00 -0.67; In 10: 0.72 -0.04 -2.42; O 90: 1.45 2.09 0.55; In 11: -2.55 -0.30 -0.70; In 25: -1.34 0.43 2.27; Zn 63: 2.49 -0.93 0.80; O 136: -1.34 -0.72 -2.47; Zn 39: -0.26 2.95 0.60; Zn 44: 0.62 -2.81 -0.98; O 104: -0.74 -3.17 0.25; O 85: -2.92 -0.74 1.36; O 149: 0.57 1.09 3.23; O 129: -0.64 -1.52 3.09; Zn 40: 1.25 -0.81 3.23; O 94: 1.78 -2.43 1.91; O 115: -1.77 2.60 1.96; In 2: 2.43 2.65 -1.16; O 79: 2.26 1.33 -2.78; O 99: -1.71 3.35 -0.78; O 82: 3.01 0.06 2.43; In 26: 2.35 2.06 2.42", "nuclei": [{"nucleus": "²H of atom 162", "is": "a hydroxyl's H", "neighbours_(and_how_many_O_each_metal_has)": "nearest O at 0.994 and 1.73 Å; its O has In at 2.14 Å (5 O), In at 2.20 Å (6 O), Zn at 2.47 Å (5 O)", "C_Q_MHz": {"r²SCAN": 0.207, "LAK": 0.205, "HSE06": 0.207}, "η": {"r²SCAN": 0.09, "LAK": 0.09, "HSE06": 0.09}}, {"nucleus": "¹⁷O of atom 148", "is": "a hydroxyl's O", "neighbours_(and_how_many_O_each_metal_has)": "In at 2.14 Å (5 O), In at 2.20 Å (6 O), Zn at 2.47 Å (5 O); H at 0.994 Å", "from_the_defect_Å": 0.99, "in_the_perfect_film": "In at 2.15 Å (6 O), In at 2.17 Å (5 O), In at 2.22 Å (6 O), Zn at 2.34 Å (5 O)", "moved_from_there_Å": 1.2, "in_the_perfect_film_in_r²SCAN": {"C_Q_MHz": -2.1, "η": 0.68}, "C_Q_MHz": {"r²SCAN": -4.45, "LAK": -4.74, "HSE06": -4.48}, "η": {"r²SCAN": 0.76, "LAK": 0.67, "HSE06": 0.79}}, {"nucleus": "¹¹⁵In of atom 10", "is": "the most changed metal within 4 Å", "neighbours": "O at 2.06, 2.09, 2.15, 2.17 and 2.19 Å; nearest metal Zn at 2.98 Å", "from_the_defect_Å": 2.52, "in_the_perfect_film": "O at 2.09, 2.14, 2.17, 2.22, 2.27 and 2.32 Å; nearest metal Zn at 3.06 Å", "moved_from_there_Å": 0.23, "in_the_perfect_film_in_r²SCAN": {"C_Q_MHz": 185, "η": 0.36}, "C_Q_MHz": {"r²SCAN": 279, "LAK": 276, "HSE06": 296}, "η": {"r²SCAN": 0.28, "LAK": 0.28, "HSE06": 0.29}}], "other_atoms_within_4_Å": {"columns": "the atom (and its neighbours), its distance from the defect in Å, C_Q in MHz in the perfect film in r²SCAN, the same here in r²SCAN, LAK and HSE06, and η here in r²SCAN", "rows": ["O 83 (InZn2) 1.72 3.98 4.40 4.10 4.61 0.68", "O 90 (In2Zn) 2.61 3.85 4.27 3.99 4.52 0.45", "In 11 (5 O, was 6 O) 2.66 313 322 318 339 0.50", "In 25 (6 O, was 5 O) 2.67 211 -162 -160 -170 0.96", "Zn 63 (4 O) 2.78 26.9 23.9 24.3 24.3 0.31", "O 136 (In3Zn) 2.90 2.82 3.17 2.96 3.36 0.53", "Zn 39 (5 O) 3.02 -20.3 -21.9 -22.2 -22.6 0.33", "Zn 44 (4 O) 3.04 36.7 32.3 32.9 32.8 0.43", "O 104 (In2Zn) 3.27 3.20 2.63 2.27 2.83 0.72", "O 85 (In2Zn2) 3.31 4.19 -1.96 -1.89 2.02 0.94", "O 149 (In2Zn2) 3.45 2.38 1.89 1.86 1.96 0.12", "O 129 (In3Zn) 3.50 2.13 2.25 2.11 2.43 0.24", "Zn 40 (5 O) 3.56 14.0 14.5 14.7 14.5 0.25", "O 94 (In2Zn2) 3.57 2.94 2.72 -2.52 2.91 0.96", "O 115 (InZn3) 3.71 2.10 -1.76 -1.67 -1.81 0.41", "In 2 (4 O) 3.77 293 307 302 324 0.77", "O 79 (In2Zn, was In2Zn2) 3.82 -2.33 2.70 2.50 2.89 0.45", "O 99 (InZn3) 3.84 2.38 -3.20 -3.01 -3.42 0.88", "O 82 (InZn3) 3.86 3.22 2.94 2.79 3.05 0.17", "In 26 (5 O) 3.96 179 157 154 168 0.27"]}, "run_times": ["r²SCAN ground state, with core levels and field gradients, in VASP, 2 runs (162 to 163 atoms): 756 to 847 s each on 16 vCPUs (AMD EPYC).", "LAK ground state, with core levels and field gradients, in VASP (163 atoms): 541 s on 16 vCPUs (AMD EPYC).", "HSE06 ground state, with core levels and field gradients, in VASP (163 atoms): 2,408 s on 16 vCPUs (AMD EPYC)."]}